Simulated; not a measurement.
{"formula": "C14H14B2N2O12Pt", "space_group": "P-1", "property": "effective masses", "method": {"name": "r²SCAN+rVV10 without spin–orbit coupling or phonons, as the bare bands' conductivity masses, averaged over each edge's carriers at 300 K", "program": "The DFT code and BoltzTraP2 26.3.1", "known_error": "We have no test on crystals of molecules or on bands as narrow as its electrons', whose masses depend strongly on the functional, and whose real carriers often hop as small polarons."}, "notes": ["A carrier's mass is the harmonic mean over directions.", "The distance to the next band is the least at one k-point, among the states within 0.1 eV of the edge.", "A density-of-states mass gives the effective density of states at 300 K, and can lie under the conductivity mass where a band isn't parabolic.", "Spin–orbit coupling on its heavy atoms can change the masses markedly.", "Values are capped at 50 mₑ. A heavier mass is only rough, and the interpolation's noise can make it far too light.", "Coordinates of k are in the reciprocal axes of the conventional cell.", "The remaining notes are on the crystal's structure and ground state.", "With spin–orbit coupling a gap in r²SCAN+rVV10 is usually too narrow, so it needn't be nearer the real one than the gap without."], "caution": "The crystal's structure or ground state is in some doubt; see the notes after the results.", "values": {"electron_mass_mₑ": 7.8, "electron_masses_by_direction_mₑ": {"along a": 3.2, "at 18° from [111]": 18, "at 4° from [01−1]": "over 50"}, "electron_density_of_states_mass_mₑ": 6.5, "effective_density_of_conduction_states_at_300_K_per_cm3": 4.1e+20, "conduction_bottom_at": "zone-boundary point k = (−0.5, 0.5, 0.5)", "distance_to_the_next_conduction_band_eV": 0.01, "hole_mass_mₑ": 1.8, "hole_masses_by_direction_mₑ": {"along a": 0.6, "at 7° from c": "over 50", "at 3° from the normal to the ac plane": "over 50"}, "hole_density_of_states_mass_mₑ": 5.0, "effective_density_of_valence_states_at_300_K_per_cm3": 2.8e+20, "valence_top_at": "zone-boundary point k = (0.5, 0, 0)", "distance_to_the_next_valence_band_eV": 0.39}, "structure": {"cell": {"a": 3.543, "b": 10.005, "c": 12.564, "alpha": 103.26, "beta": 96.93, "gamma": 96.8}, "sites": [["N", "2i", 0.0426, 0.4164, 0.7624], ["H", "2i", 0.0961, 0.8843, 0.6889], ["H", "2i", 0.1238, 0.6501, 0.1033], ["H", "2i", 0.1593, 0.5125, 0.8145], ["H", "2i", 0.1985, 0.4776, 0.6259], ["H", "2i", 0.2754, 0.3342, 0.3614], ["H", "2i", 0.3426, 0.9439, 0.4202], ["H", "2i", 0.3821, 0.8901, 0.219], ["Pt", "1a", 0, 0, 0], ["B", "2i", 0.009, 0.7578, 0.5409], ["C", "2i", 0.07, 0.7377, 0.4163], ["C", "2i", 0.0672, 0.3918, 0.6542], ["C", "2i", 0.1149, 0.681, 0.1914], ["C", "2i", 0.2342, 0.8403, 0.3695], ["C", "2i", 0.2575, 0.8121, 0.257], ["C", "2i", 0.3257, 0.2393, 0.1601], ["C", "2i", 0.4418, 0.2608, 0.0508], ["O", "2i", 0.103, 0.1254, 0.1548], ["O", "2i", 0.1639, 0.8803, 0.6158], ["O", "2i", 0.2113, 0.3491, 0.4371], ["O", "2i", 0.2833, 0.1669, 0.9638], ["O", "2i", 0.3303, 0.6356, 0.948], ["O", "2i", 0.442, 0.3311, 0.2454]], "relaxed_in": "r²SCAN+rVV10", "starting_structure": "a measured one from the Crystallography Open Database"}, "ground_state": {"method": "r²SCAN+rVV10", "program": "dft", "energy_above_hull_meV_per_atom": 230, "magnetic_order": "none"}, "notes_on_the_results": {"notes": ["Electrons, whose edge lies at the zone-boundary point k = (−0.5, 0.5, 0.5): 3.24 mₑ along a, 18.0 at 18° from [111] and 51 at 4° from [01−1], with a harmonic mean of 7.82. Their density-of-states mass, with all bands and valleys, is 6.47 mₑ. At the edge's own wavevector, the next band lies 0.09 eV higher. Among the states within 0.1 eV of the edge, that vertical distance falls to about 0.01 eV.", "The valence band comes within 0.02 eV of its top at the zone-boundary point k = (−0.5, 0.5, 0.5) too.", "Holes, whose edge lies at the zone-boundary point k = (0.5, 0, 0): 0.60 mₑ along a, 7900 at 7° from c and 19000 at 3° from the normal to the ac plane, with a harmonic mean of 1.79. Their band comes within 0.02 eV of that edge at the zone-boundary point k = (−0.5, 0.5, 0.5), where the gap counts as direct. Their density-of-states mass, with all bands and valleys, is 5.04 mₑ. At the edge's own wavevector, the next band lies 0.47 eV lower. Among the states within 0.1 eV of the edge, that vertical distance falls to about 0.39 eV.", "The remaining notes are on the crystal's structure and ground state.", "In our tests on crystals of molecules, so narrow a gap in r²SCAN+rVV10 was typically 25 to 40% narrower than HSE06's."]}, "run_times": {"this_property": ["r²SCAN+rVV10 single point with band energies, 5 runs (45 atoms, 24 k-points): from 20 s (bands at 74 k-points) to 96 s (bands at 320 k-points) on 16 vCPUs, summing to 3.5 min.", "BoltzTraP2, band interpolation and Boltzmann transport (45 atoms, 6 bands, 598 irreducible k-points): 9 s on 4 vCPUs (AMD EPYC).", "Together these used 57 vCPU-minutes."]}}